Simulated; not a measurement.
{"material": "amorphous Hf₆₈Sr₃₂ oxide", "family": "amorphous high-κ oxides", "design": {"base": "Hf", "second": "Sr", "second_percent": 32, "third": null, "third_percent": 0, "fourth": null, "fourth_percent": 0, "nitrogen": 0}, "nominal_atomic_percent": {"Hf": 25.37, "O": 62.69, "Sr": 11.94}, "method": "One cell of this glass, which learned potentials quenched from the melt and DFT then relaxed. One cell's values scatter about the glass's. Springs kept the hot anions from pairing. So fast a quench leaves more disorder than a real glass has, and the composition may really crystallise or unmix. VASP then calculated the cells in r²SCAN+rVV10 at one k-point, without spin. A cell counts as relaxed if no force is over 0.15 eV/Å. A learned potential proposes how the ions follow a strain or a field, and directions in which it slides are pinned. That can leave one cell's modulus a fifth too high. The moduli are Voigt's averages, an upper bound. Neighbours are counted within 1.32 times the cation's usual distance to its three nearest anions, and their means are over the cations. The mean bond length averages each kind of bond's median. The formation energy is from the elements' crystals and molecules, whose runs had their own cutoff and k-meshes, with no correction. The electrons' responses are plain r²SCAN's. The spectrum is of independent electrons on a finer mesh, with the empty bands raised by HSE06's shift. Tauc's line is fitted where α is 30,000 to 200,000 per cm, and no gap is given where it ends well below the cells' lowest transitions. The index is at 633 nm, from ε∞ in a finite field, with that spectrum's dispersion.", "check_against_measurements": {"summary": "Against measurements on dense films and bulk glasses of oxides and oxynitrides, this method's mean error, and its root-mean-square error in a change, were: density 1% low and 5% (45 cases); Young's modulus 18% low and 21% (29 cases); index 1% high and 3% (34 cases); dielectric constant κ 3% low and 37% (76 cases); Tauc gap 13% low and 23% (31 cases, and 1 with no value). Over amorphous materials of all sorts, they were 1% high and 2% for 50 bond lengths, and 1% high and 13% for 53 coordination numbers. No formation energy or thermal conductivity was compared.", "properties": {"density": {"bar": "met", "least_change_taken_as_resolved": "12%"}, "Young's modulus": {"bar": "missed, with an error in a change of 21% (23% among films), against a bar of 11% and 64% for predicting no change", "least_change_taken_as_resolved": "26%"}, "refractive index": {"bar": "missed, with an error in a change of 4.1% among films, against a bar of 3.5% and 19% for predicting no change", "least_change_taken_as_resolved": "7%"}, "dielectric constant κ": {"bar": "missed, with an error in a change of 37% (45% among films), against a bar of 15% and 90% for predicting no change", "least_change_taken_as_resolved": "57%"}, "Tauc gap": {"bar": "missed, with an error in a change of 23%, against a bar of 9% and 39% for predicting no change", "least_change_taken_as_resolved": "26%"}, "mean bond length": {"bar": "missed, with an error in a change of 2.7% among films, against a bar of 2% and 22% for predicting no change", "least_change_taken_as_resolved": "4%"}, "mean coordination number": {"bar": "missed, with an error in a change of 13% (15% among films), against a bar of 10% and 69% for predicting no change", "least_change_taken_as_resolved": "17%"}}}, "atoms_in_the_cell": {"Hf": 26, "O": 64, "Sr": 12}, "density_g_per_cm3": 7.632, "youngs_modulus_gpa": 103.152, "mean_coordination": 6.263, "mean_bond_length_angstrom": 2.242, "formation_energy_ev_per_atom": -3.623, "static_dielectric_constant": 15.74, "refractive_index": 1.957, "tauc_gap_ev": 5.325, "bulk_modulus_gpa": 100.859, "shear_modulus_gpa": 38.792, "electronic_dielectric_constant": 3.723, "hse06_gap_between_levels_at_gamma_ev": 5.049, "failures": [], "structure_from_the_learned_potential": {"cubic_cell_side_angstrom": 11.419, "positions_angstrom": {"Hf": [[4.723, 6.307, 7.953], [7.704, 4.234, 1.261], [1.643, 2.952, 10.59], [10.644, 2.321, 1.001], [5.203, 11.053, 4.901], [1.319, 11.323, 0.745], [10.64, 5.392, 10.467], [4.098, 2.852, 5.51], [9.896, 8.561, 8.681], [6.284, 4.82, 4.111], [5.46, 10.363, 1.056], [6.665, 9.127, 8.057], [1.659, 3.966, 7.463], [11.159, 6.947, 5.549], [5.33, 8.008, 5.265], [8.526, 7.115, 3.626], [8.49, 0.29, 7.223], [9.672, 9.833, 1.245], [6.302, 2.905, 7.7], [0.763, 8.256, 11.069], [3.915, 8.249, 10.603], [8.747, 10.012, 4.846], [0.078, 5.333, 2.155], [0.618, 0.099, 8.96], [4.689, 4.036, 10.243], [10.31, 2.82, 8.48]], "O": [[3.036, 3.339, 9.121], [2.993, 10.892, 1.677], [5.022, 6.459, 3.994], [11.066, 7.138, 9.612], [9.344, 4.431, 9.217], [6.971, 11.1, 8.56], [2.08, 0.969, 10.414], [10.415, 5.954, 3.854], [0.927, 10.251, 10.512], [2.121, 2.984, 5.707], [5.749, 10.846, 3.035], [4.093, 9.379, 4.47], [7.346, 3.373, 3.143], [3.299, 3.663, 0.262], [7.51, 10.244, 0.672], [9.934, 0.72, 8.557], [1.257, 8.018, 5.071], [4.977, 1.631, 6.925], [7.231, 0.109, 5.326], [3.907, 1.114, 4.512], [6.323, 7.181, 6.932], [0.959, 5.598, 6.488], [4.442, 10.18, 10.673], [9.86, 0.116, 5.722], [6.053, 3.789, 5.86], [9.834, 8.347, 4.694], [2.519, 7.819, 0.677], [0.284, 4.166, 0.399], [10.075, 7.211, 7.181], [3.64, 4.648, 6.979], [0.342, 9.488, 1.468], [7.224, 8.513, 4.419], [5.268, 8.176, 0.788], [2.188, 8.166, 9.569], [5.992, 4.47, 0.352], [4.431, 3.827, 3.756], [1.283, 1.888, 1.265], [8.202, 2.366, 7.516], [9.901, 9.125, 10.762], [1.857, 5.669, 2.732], [10.557, 0.325, 1.036], [11.338, 6.674, 0.697], [8.58, 2.446, 0.796], [10.569, 3.497, 2.656], [3.801, 7.304, 6.472], [2.086, 11.214, 7.653], [7.264, 5.895, 2.469], [5.53, 9.754, 6.504], [9.108, 10.675, 3.063], [7.957, 5.608, 5.028], [5.04, 8.196, 8.881], [0.572, 4.336, 9.242], [9.03, 8.056, 1.961], [8.515, 9.614, 7.08], [6.016, 4.768, 8.499], [11.02, 2.154, 10.414], [9.032, 5.356, 0.344], [10.796, 3.364, 6.65], [5.741, 2.381, 9.568], [4.202, 6.025, 10.002], [7.951, 7.919, 9.103], [11.271, 9.829, 8.074], [5.685, 0.912, 0.789], [0.861, 2.041, 8.14]], "Sr": [[4.011, 5.892, 1.543], [2.772, 5.767, 4.91], [7.515, 0.98, 2.636], [0.79, 1.022, 5.857], [7.558, 7.539, 0.121], [3.76, 1.884, 2.05], [2.221, 8.839, 2.934], [7.526, 0.888, 10.608], [9.447, 3.655, 4.732], [2.094, 8.856, 7.267], [4.061, 0.525, 9.006], [8.179, 5.81, 7.549]]}}, "structure_relaxed_by_dft": {"cubic_cell_side_angstrom": 11.348, "positions_angstrom": {"Hf": [[4.737, 6.269, 7.864], [7.714, 4.165, 1.261], [1.712, 2.944, 10.594], [10.619, 2.278, 0.991], [5.07, 11.114, 4.986], [1.363, 11.224, 0.675], [10.647, 5.366, 10.468], [3.96, 2.88, 5.433], [9.82, 8.529, 8.649], [6.205, 4.797, 4.036], [5.287, 10.328, 1.105], [6.642, 9.044, 7.991], [1.632, 3.995, 7.446], [11.067, 6.815, 5.564], [5.284, 8.017, 5.203], [8.467, 7.043, 3.63], [8.436, 0.309, 7.173], [9.622, 9.766, 1.267], [6.22, 2.831, 7.552], [0.787, 8.215, 10.971], [3.927, 8.15, 10.529], [8.719, 9.936, 4.858], [11.328, 5.272, 2.159], [0.566, 0.188, 8.846], [4.736, 3.993, 10.133], [10.174, 2.883, 8.456]], "O": [[2.999, 3.358, 9.042], [3.088, 10.745, 1.581], [4.946, 6.441, 3.956], [11.014, 7.098, 9.542], [9.203, 4.386, 9.434], [6.899, 11.028, 8.478], [2.112, 0.981, 10.263], [10.298, 5.84, 3.886], [0.914, 10.214, 10.367], [1.963, 3.108, 5.611], [5.537, 11.071, 3.071], [4.036, 9.396, 4.445], [7.263, 3.317, 3.081], [3.399, 3.625, 0.278], [7.501, 10.188, 0.79], [9.764, 0.779, 8.597], [1.187, 7.945, 5.006], [4.94, 1.502, 6.698], [7.184, 0.109, 5.311], [3.539, 1.087, 4.556], [6.33, 7.146, 6.849], [1.106, 5.742, 6.639], [4.456, 10.09, 10.583], [9.838, 0.171, 5.711], [5.958, 3.717, 5.742], [9.753, 8.24, 4.729], [2.534, 7.73, 0.651], [0.359, 4.1, 0.447], [10.001, 7.177, 7.168], [3.664, 4.543, 6.873], [0.415, 9.424, 1.426], [7.172, 8.492, 4.357], [5.223, 8.16, 0.851], [2.214, 8.126, 9.485], [6.1, 4.499, 0.207], [4.337, 3.798, 3.672], [1.373, 1.842, 1.234], [8.141, 2.408, 7.395], [9.849, 9.075, 10.705], [1.769, 5.675, 2.724], [10.576, 0.297, 1.063], [0.03, 6.63, 0.678], [8.567, 2.377, 0.767], [10.555, 3.357, 2.707], [3.787, 7.263, 6.416], [2.074, 11.175, 7.556], [7.175, 5.858, 2.427], [5.448, 9.719, 6.487], [9.136, 10.604, 3.09], [7.851, 5.534, 4.989], [5.046, 8.117, 8.813], [0.558, 4.27, 9.244], [9.049, 7.961, 1.972], [8.483, 9.553, 7.046], [5.989, 4.689, 8.38], [11.068, 2.072, 10.32], [9.269, 5.234, 0.713], [10.413, 3.933, 6.799], [5.669, 2.303, 9.413], [4.197, 5.975, 9.905], [7.901, 7.859, 9.094], [11.153, 9.837, 7.999], [5.635, 0.902, 0.711], [0.663, 2.071, 7.8]], "Sr": [[3.934, 5.801, 1.526], [2.721, 5.756, 4.869], [7.5, 0.917, 2.614], [1.037, 0.877, 5.609], [7.487, 7.508, 0.189], [3.792, 1.842, 2.076], [2.209, 8.686, 2.896], [7.482, 0.816, 10.535], [9.332, 3.496, 4.764], [2.019, 8.771, 7.201], [4.077, 0.416, 8.89], [8.209, 5.673, 7.513]]}}, "run_times": ["melt and quench on the learned potential PET-MAD-S 1.6 (with VASP's single points, to correct its pressure), 6 runs (99 to 102 atoms): 5,325 to 9,504 s each on 4 vCPUs (AMD EPYC).", "r²SCAN+rVV10 relaxation in VASP, 6 runs (99 to 102 atoms): 486 to 2,251 s each on 16 vCPUs (AMD EPYC).", "r²SCAN response to a field in VASP, 4 runs (99 to 102 atoms): 961 to 2,230 s each on 16 vCPUs (AMD EPYC, Intel Xeon).", "r²SCAN+rVV10 force constants in VASP, 4 runs (99 to 102 atoms): 626 to 901 s each on 16 vCPUs (AMD EPYC, Intel Xeon).", "r²SCAN+rVV10 elastic constants in VASP, 6 runs (99 to 102 atoms): 941 to 2,155 s each on 16 vCPUs (AMD EPYC, Intel Xeon).", "HSE06 levels in VASP, 4 runs (99 to 102 atoms): 264 to 425 s each on 16 vCPUs (AMD EPYC, Intel Xeon).", "r²SCAN optical spectrum in VASP, 4 runs (99 to 102 atoms): 766 to 1,046 s each on 16 vCPUs (AMD EPYC)."]}